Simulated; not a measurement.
{"property": "how strain changes a hop's barrier", "host": "polar Hf0.5Zr0.5O2 with its cations ordered", "formula": "HfZrO4", "defect": "an interstitial Cr", "symbol": "Cr_i", "method": "Plane-wave PAW DFT, in a supercell of 144 sites with one k-point away from Γ, Gaussian smearing of 0.01 eV and no symmetry, at 0 K and without vibrations, dispersion or spin–orbit coupling. The starts are the lowest form and the highest saddle of the lowest path for long-range travel that a search with elastic bands had found in r²SCAN, without strain and with an older build. r²SCAN relaxed the atoms to 0.005 eV/Å without strain, and to 0.01 at each strain of the series. The saddle, to twice those forces, came from a minimum-mode search that tested its curvature and order once but not its ends, and was mostly followed by relaxations across that mode and our own Newton steps along it. HSE06 and PBEsol each moved the atoms again, without strain. Each method has its own lattice and elastic constants, and its cutoff's middle is 570 eV in r²SCAN, 510 eV in HSE06 and 510 eV in PBEsol. Each relaxed cell was searched for lower electronic states, with an open shell's net spin held. A strained one starts from the unstrained structure and magnetic order, so another form may come lower under strain. Dipoles come from the stress less the perfect supercell's, averaged over the defect's own symmetry.", "known_error": "This kind missed its check against measurements. The main methods missed five measured migration volumes, all small, by 93% of their mean size on average. Only one was in a host with a gap, germanium, where r²SCAN has the right sign but over twice the size. No saddle's anisotropy was checked. A migration volume can depend on the supercell's size, mostly in oxides and Ge. In r²SCAN a larger supercell changed 13 of 77 migration volumes by over 10% and 0.5 Å³, with a median of 19% among those. Ten of them were among the 32 in oxides, and two among the five in Ge.", "definitions": "Strain and stress are positive in tension. The conventional cell's a lies along x and its b in the plane of x and y, and tensors are listed as xx, yy, zz, yz, xz and xy. The elastic dipole is minus the formation energy's slope in the strain, with the atoms' chemical potentials fixed. The relaxation volume is that energy's slope in the pressure, where 1 Å³ is 6.24 meV/GPa. It's the crystal's change of volume at a fixed number of sites. An atom's listed neighbours are only its nearest, and may leave out bonds that are over about a tenth longer. The barrier is the saddle's energy over the lowest form's, which needn't lie beside it, and leaves out the defect's formation. The migration dipole is the saddle's less the mean over the lowest form's orientations, and a positive migration volume means that pressure raises the barrier. Under biaxial strain the crystal is a film on the named plane with a free face, and under uniaxial stress a bar along the named direction with free sides, both by linear elasticity.", "notes": ["By the search, a change of spin on the way could lower the barrier.", "Another saddle on the path lay within 0.15 eV of this one, and could become the highest under strain.", "Another path's top lay within 0.15 eV of this saddle, and could come lower under strain.", "This charge needn't be the stable one at a given Fermi level.", "The series changes the barrier by more than the margin at which the search met another form. No such rival was strained, so at the larger strains this needn't be the barrier to travel.", "Without strain, one such path runs only along one line, or any equivalent one, and the search found none as low that spreads further.", "All the methods share a supercell and k-point that needn't have the host's symmetry. Where an unpaired electron has nearly equal orbitals to choose from, that can pick one or turn the dipole."], "host_crystal": {"space_group": "Pc", "a_b_c_Å": {"r²SCAN": [5.265, 5.051, 5.078], "HSE06": [5.256, 5.046, 5.072], "PBEsol": [5.242, 5.034, 5.056]}, "β_in_r²SCAN_degrees": 90.2, "volume_per_atom_Å3": {"r²SCAN": 11.25, "HSE06": 11.21, "PBEsol": 11.12}, "bulk_modulus_GPa": {"r²SCAN": 214, "HSE06": 215, "PBEsol": 215}, "elastic_constants_in_r²SCAN_GPa": {"C11": 374, "C12": 143, "C13": 108, "C15": -1, "C22": 404, "C23": 130, "C25": 3, "C33": 395, "C35": 2, "C44": 92, "C46": -2, "C55": 89, "C66": 130}, "band_gap_eV": {"r²SCAN": 4.47, "HSE06": 5.63, "PBEsol": 3.93}, "gap_under_pressure_meV_per_GPa": {"r²SCAN": 13.0, "HSE06": 10.9, "PBEsol": 14.0}}, "lowest_form": {"charge": 0, "net_spin_μB": 2, "structure_in_r²SCAN": {"point_group_within_0.04_Å": "1", "in_words": "One Cr lies between the sites, with 5 O at 1.95 to 2.08 Å, 2 Zr at 2.45 to 2.52 Å, 1 Hf at 2.62 Å and 1 Zr at 2.81 Å. The host's other largest moves are O by 0.33 Å. The largest moments, in μB, are 1.54 on Cr and 0.10 on Zr.", "nearest_atoms_Å": ["Cr 0.00 0.00 0.00", "O 1.38 -0.80 -1.11", "O -0.86 1.39 1.13", "O -0.59 1.31 -1.42", "O -0.12 -1.26 1.59", "O -1.34 -1.32 -0.88", "Zr -2.42 0.39 -0.12", "Zr 0.43 -2.48 -0.18", "Hf 0.80 0.45 2.46", "Zr 0.43 2.78 -0.13"]}, "Bader_charges_and_volumes_in_r²SCAN": "Cr +0.91 e and 9.2 Å³; the perfect host's Hf +2.73 e and 9.8 Å³; the perfect host's O -1.36 e and 12.0 Å³; the perfect host's Zr +2.70 e and 9.9 Å³", "elastic_dipole_eV": {"r²SCAN": [15.5, 14.8, 15.6, 1.5, 1.2, 0.1], "HSE06": [15.3, 14.5, 14.7, 1.6, 1.3, 0.1], "PBEsol": [14.7, 14.0, 14.6, 1.3, 1.4, -0.3]}, "relaxation_volume_Å3": {"r²SCAN": 11.4, "HSE06": 11.0, "PBEsol": 10.7}}, "saddle": {"charge": 0, "net_spin_μB": 2, "structure_in_r²SCAN": {"point_group_within_0.04_Å": "1", "in_words": "One Cr lies between the sites, with 3 O at 1.90 to 2.04 Å, 1 Zr at 2.36 Å and 1 Hf at 2.39 Å. One O has 1 Cr at 1.90 Å, 1 Hf at 2.02 Å and 2 Zr at 2.11 to 2.19 Å, and lies 0.67 Å from a site of O, which in the perfect crystal has 4 neighbours at a mean 2.19 Å. The host's other largest moves are Hf by 0.44 Å, O by 0.40 Å and Zr by 0.37 Å. The largest moments, in μB, are 2.04 on Cr.", "nearest_atoms_Å": ["O -0.27 0.90 -0.14", "Cr 0.27 -0.90 0.14", "O 1.07 -2.46 0.89", "Hf -0.91 1.95 1.46", "O -1.60 -1.49 0.71", "Zr 1.40 1.81 -1.07", "Zr -1.47 -0.44 -1.39", "Hf 2.13 -0.55 1.60"]}, "Bader_charges_and_volumes_in_r²SCAN": "Cr +0.85 e and 10.7 Å³; O -1.32 e and 10.0 Å³", "elastic_dipole_eV": {"r²SCAN": [28.9, 22.1, 18.4, -1.0, 10.5, -2.4], "HSE06": [31.6, 22.0, 19.3, -0.4, 11.9, -2.2], "PBEsol": [23.6, 20.1, 16.0, -3.0, 8.3, -2.5]}, "relaxation_volume_Å3": {"r²SCAN": 17.3, "HSE06": 18.2, "PBEsol": 14.7}}, "hop": {"largest_moves_between_its_ends": "Cr by (-1.5, 0.0, 2.6) Å", "barrier_eV": {"r²SCAN": 2.49, "HSE06": 2.43, "PBEsol": 2.82}, "migration_dipole_eV": {"r²SCAN": [13.4, 7.3, 2.9, -1.0, 9.3, -2.4], "HSE06": [16.4, 7.6, 4.6, -0.4, 10.6, -2.2], "PBEsol": [8.9, 6.2, 1.4, -3.0, 6.9, -2.5]}, "migration_volume_Å3": {"r²SCAN": 5.9, "HSE06": 7.2, "PBEsol": 3.9}, "slopes_of_the_barrier": {"meV_per_%_of_biaxial_strain": {"(0 0 1)": {"r²SCAN": -190, "HSE06": -211, "PBEsol": -142}}, "meV_per_%_of_strain_under_uniaxial_stress": {"[1 0 0]": {"r²SCAN": -110, "HSE06": -135, "PBEsol": -68}}}, "classical_rates_with_an_assumed_prefactor_of_1e13_per_s": {"at_400_°C": {"log10_of_hops_per_s": {"r²SCAN": -5.7, "HSE06": -5.2, "PBEsol": -8.1}, "factor_at_1_GPa_of_pressure": {"r²SCAN": 0.53, "HSE06": 0.46, "PBEsol": 0.65}, "range_of_the_methods_in_decades": 2.9}}}, "agreement_of_the_methods": "Each of the defect's volumes and slopes has 3 methods. Of the 5 that aren't close to zero, they agree on every sign, and their range is a median 33% of the largest size.", "series_in_r²SCAN": {"hydrostatic_pressure": {"volume_change_%": [-1.5, 0.0, 1.5], "pressure_GPa": [3.35, 0.0, -3.07], "lowest_form": {"change_in_formation_energy_meV": [236, 0, -223], "mean_distance_from_Cr_to_its_5_nearest_O_Å": [2.007, 2.012, 2.019]}, "saddle": {"change_in_formation_energy_meV": [344, 0, -351], "mean_distance_from_Cr_to_its_3_nearest_O_Å": [1.937, 1.946, 1.955]}, "barrier_eV": [2.599, 2.491, 2.363]}, "biaxial_strain_on_(0 0 1)": {"strain_%": [-2.0, -1.0, 0.0, 1.0, 2.0], "stress_GPa": [-10.07, -4.84, 0.0, 4.34, 8.03], "volume_change_per_unit_strain": 1.4, "lowest_form": {"change_in_formation_energy_meV": [430, 212, 0, -205, -398], "mean_distance_from_Cr_to_its_5_nearest_O_Å": [2.006, 2.009, 2.012, 2.017, 2.023]}, "saddle": {"change_in_formation_energy_meV": [755, 389, 0, -406, -814], "mean_distance_from_Cr_to_its_3_nearest_O_Å": [1.92, 1.933, 1.946, 1.958, 1.97]}, "barrier_eV": [2.817, 2.668, 2.491, 2.29, 2.076]}, "uniaxial_stress_along_[1 0 0]": {"strain_%": [-1.0, 0.0, 1.0], "stress_GPa": [-3.23, 0.0, 3.01], "volume_change_per_unit_strain": 0.53, "lowest_form": {"change_in_formation_energy_meV": [83, 0, -84], "mean_distance_from_Cr_to_its_5_nearest_O_Å": [2.013, 2.012, 2.012]}, "saddle": {"change_in_formation_energy_meV": [174, 0, -206], "mean_distance_from_Cr_to_its_3_nearest_O_Å": [1.939, 1.946, 1.952]}, "barrier_eV": [2.583, 2.491, 2.37]}}, "run_times": ["r²SCAN relaxation and search for lower states of the perfect supercell, in the DFT code (144 atoms): 185 s on 8 vCPUs (AMD EPYC).", "r²SCAN relaxation and search for lower states, in the DFT code (145 atoms): 431 s on 8 vCPUs (AMD EPYC).", "r²SCAN relaxations and searches for lower states under strain of the perfect supercell, in the DFT code, 3 runs (144 atoms): 378 to 863 s each on 8 vCPUs (AMD EPYC).", "r²SCAN relaxations and searches for lower states under strain, in the DFT code (145 atoms): 6,047 s on 8 vCPUs (Intel Xeon).", "r²SCAN saddle search and search for lower states, in the DFT code (145 atoms): 3,504 s on 8 vCPUs (AMD EPYC).", "r²SCAN saddle searches and searches for lower states under strain, in the DFT code (145 atoms): 7,447 s on 8 vCPUs (Intel Xeon).", "HSE06 relaxation and search for lower states of the perfect supercell, in the DFT code (144 atoms): 38 s on one H100.", "HSE06 relaxation and search for lower states, in the DFT code (145 atoms): 3,354 s on 16 vCPUs (Intel Xeon).", "HSE06 saddle search and search for lower states, in the DFT code (145 atoms): 3,147 s on 16 vCPUs (Intel Xeon 6975P-C).", "PBEsol relaxation and search for lower states of the perfect supercell, in the DFT code (144 atoms): 92 s on 8 vCPUs (AMD EPYC).", "PBEsol relaxation and search for lower states, in the DFT code (145 atoms): 213 s on 8 vCPUs (AMD EPYC).", "PBEsol saddle search and search for lower states, in the DFT code (145 atoms): 1,829 s on 8 vCPUs (AMD EPYC)."]}